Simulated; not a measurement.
{"formula": "CuFeO2", "space_group": "R-3m", "property": "the electronic and static permittivities, Born charges and optical vibrations at Γ", "method": {"name": "the dielectric response, starting from the crystal as relaxed in r²SCAN+D3", "program": "our DFT code", "run_in": "r²SCAN+D3, with HSE06's ε∞", "as_run": ["Our DFT code calculated the vibrations at Γ and the Born charges in r²SCAN+D3, from the forces and the Berry phases with atoms moved, for the relaxed crystal, in its magnetic order and averaged over that order's domains. Perturbation theory here doesn't take that functional with spin, so the electronic permittivity is HSE06's, on the same structure. In our tests HSE06's electronic permittivity was 5% below the measured one in MnO, and 7 to 25% below PBEsol+U's in four oxides."], "by_quantity": ["birefringence: HSE06, on the structure from r²SCAN+D3, of the electrons alone, at long wavelengths; in size", "electronic permittivity: HSE06, on the structure from r²SCAN+D3", "refractive index: HSE06, on the structure from r²SCAN+D3, of the electrons alone, at long wavelengths"], "in_general": "Perturbation theory gives the electronic permittivity and, except in most magnets, the Born charges. Where it can't take the ground state's functional, another stands in. Harmonic vibrations give the ions' part. Against measurements, r²SCAN's electronic permittivity was typically 5% off (HSE06's 2%), at worst 31% high or 66% low, and the top frequency 3%. Across 120 crystals, r²SCAN's static permittivity was typically 4% off below 20, and 21% above. Our DFT code gives the electrons' response and force constants. A repeat uses VASP. Our own scripts take slopes where runs give only forces or Berry phases, impose symmetry and sum rules, find the modes, and apply Gonze and Lee's formulas."}, "notes": ["Our DFT code calculated the vibrations at Γ and the Born charges in r²SCAN+D3, from the forces and the Berry phases with atoms moved, for the relaxed crystal, in its magnetic order and averaged over that order's domains. Perturbation theory here doesn't take that functional with spin, so the electronic permittivity is HSE06's, on the same structure. In our tests HSE06's electronic permittivity was 5% below the measured one in MnO, and 7 to 25% below PBEsol+U's in four oxides."], "structure": {"cell": {"a": 3.016, "c": 17.071}, "sites": [["Cu", "3a", 0, 0, 0], ["Fe", "3b", 0, 0, 0.5], ["O", "6c", 0, 0, 0.1065]], "relaxed_in": "r²SCAN+D3", "starting_structure": "a measured one from the Crystallography Open Database"}, "values": {"electronic_permittivity": "6.24 (in HSE06, on the structure from r²SCAN+D3)", "static_permittivity": 18.8, "refractive_index": "2.498 (in HSE06, on the structure from r²SCAN+D3)", "birefringence": "0.219 (in HSE06, on the structure from r²SCAN+D3)", "lowest_optical_vibration_at_Γ_in_cm⁻¹": "123 (in r²SCAN+D3)", "highest_vibration_at_Γ_without_the_longitudinal_shift_in_cm⁻¹": "682 (in r²SCAN+D3)", "highest_vibration_at_Γ_with_the_longitudinal_shift_in_cm⁻¹": 714}, "notes_on_the_results": {"notes": ["Electronic permittivity ε∞, with the ions held: 6.60 in the plane of a and b and 5.52 along c, with a mean of 6.24. Well below the gap and above the vibrations, the mean gives a refractive index of 2.498, and the birefringence is 0.219, with the lower index for a field along c.", "Born charges in e, as means over directions: Cu +0.67 (principal values +0.55, +0.55 and +0.91), Fe +4.36 (principal values +3.18, +4.95 and +4.95), O −2.51 (principal values −2.75, −2.75 and −2.05).", "Static permittivity, with the ions free and the cell held: 23.9 in the plane of a and b and 8.69 along c, with a mean of 18.8. Of the 12.6 that the ions add to the mean, 10.2 comes from the vibration at 312 cm⁻¹ (kinetic energy 75% O and 23% Fe) and 1.33 from that at 123 cm⁻¹ (55% Cu and 40% Fe). The polar vibrations' mean frequency, weighted by what each adds and taken over inverse squares, is 252 cm⁻¹.", "Optical vibrations at Γ, without the longitudinal shift, in cm⁻¹: 123* (×2), 312* (×2), 325*, 337 (×2), 624*, 682. Those marked * are infrared-active. The lowest one's kinetic energy is 55% Cu and 40% Fe, and the highest one's 100% O. With the field that a long polar wave brings, the highest frequency in any direction is 714 cm⁻¹, and that vibration's kinetic energy is 79% O and 13% Cu.", "For comparison, the crystal was relaxed again and calculated wholly in PBEsol, with a U of 3.5 eV on Fe, without dispersion forces. Its volume there is 1.3% larger. That gives a mean electronic permittivity of 10.25 and a static one of 19.8, with the lowest vibration at 126 cm⁻¹."]}, "run_times": {"this_calculation": ["Our DFT code, r²SCAN+D3 finite-difference Γ-point phonons with their ground state (16 atoms, 216 k-points, spin-polarised): 29 min on 16 vCPUs (Intel Xeon).", "Our DFT code, r²SCAN+D3 single point with Berry-phase polarisation, 13 runs (16 atoms, 252 k-points, spin-polarised): 92 s to 5.0 min each on 16 vCPUs, summing to 39 min.", "Our DFT code, HSE06 single point (16 atoms, 48 k-points, spin-polarised): 50 s on 16 vCPUs (Intel Xeon).", "Our DFT code, HSE06 DFPT permittivity and Born charges with their ground state (16 atoms, 48 k-points, spin-polarised): 20 min on 32 vCPUs (AMD EPYC).", "Our DFT code, PBEsol+U single point (16 atoms, 60 k-points, spin-polarised): 34 s on 4 vCPUs (Intel Xeon).", "Our DFT code, PBEsol+U single point, 2 runs (16 atoms, spin-polarised): 8 s (240 k-points) and 13 s (216 k-points) on 16 vCPUs.", "Our DFT code, PBEsol+U relaxation (16 atoms, 120 k-points, spin-polarised, 6 steps): 16 s on 16 vCPUs (AMD EPYC).", "Our DFT code, PBEsol+U single point with band energies, 3 runs (16 atoms, 216 k-points, spin-polarised): from 11 s (bands at 15 k-points) to 18 s (bands at 69 k-points) on 16 vCPUs (AMD EPYC), summing to 45 s.", "Our DFT code, PBEsol+U DFPT Γ-point phonons, permittivity and Born charges with their ground state (16 atoms, 135 k-points, 800-point k-mesh for the field's response in a reduced basis, spin-polarised): 12 min on 32 vCPUs (AMD EPYC).", "Together these used 36 vCPU-hours."]}}